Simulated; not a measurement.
{"material": "amorphous In₁₄Ag₉As₅Se₇₂", "nominal_atomic_percent": {"Ag": 9.0, "As": 5.0, "In": 14.0, "Se": 72.0}, "how_its_cells_were_made": "The learned potential PET-MAD-S 1.6 cooled 6 melts of about 100 atoms (starting temperature 900 to 1100 K) at 7.1 to 8.3 K/ps, under 1 GPa and with its pressure corrected to DFT's, to 45% of their starting temperature, and then to 300 K in a few ps. VASP, in r²SCAN+rVV10 without spin, then relaxed each glass's atoms and volume at 0 K. The melts were cooled under a load, which was chosen to bring six trial glasses near their measured densities. So fast a quench leaves more disorder than a real glass has, and the composition may really crystallise or unmix.", "cell": "Number 6 of 6. One cell's values scatter about the glass's.", "atoms_in_the_cell": {"Ag": 9, "As": 5, "In": 14, "Se": 72}, "structure": {"method": "A learned potential's quench, last relaxed in r²SCAN+rVV10 by our DFT code.", "cubic_cell_side_angstrom": 13.997, "positions_angstrom": {"Ag": [[6.97, 12.06, 7.94], [12.41, 4.3, 6.34], [12.01, 13.16, 13.82], [9.36, 8.32, 0.1], [11.91, 9.03, 6.23], [8.76, 4.18, 6.92], [5.14, 3.33, 2.57], [4.76, 9.91, 3.68], [1.09, 0.31, 6.24]], "As": [[11.52, 1.35, 10.7], [5.18, 7.04, 4.36], [1.32, 9.51, 7.6], [13.1, 3.53, 0.2], [12.67, 8.23, 9.67]], "In": [[5.08, 6.91, 0.75], [1.35, 1.66, 12.0], [9.84, 11.21, 11.37], [11.88, 0.54, 4.92], [3.67, 6.77, 11.3], [6.34, 4.28, 11.36], [8.82, 9.96, 2.73], [0.79, 2.87, 3.29], [8.97, 5.35, 2.39], [7.17, 8.97, 10.68], [5.24, 1.28, 7.62], [10.46, 13.1, 7.74], [2.0, 8.83, 0.21], [8.41, 1.91, 13.45]], "Se": [[7.82, 1.79, 7.57], [5.06, 12.98, 6.29], [13.84, 9.73, 1.37], [8.52, 4.59, 13.81], [0.24, 7.34, 11.32], [10.3, 0.78, 2.25], [11.15, 6.7, 1.19], [9.09, 12.29, 13.7], [3.29, 7.15, 6.04], [1.7, 2.78, 7.18], [6.15, 7.13, 12.2], [3.28, 9.1, 10.14], [0.35, 4.87, 1.74], [1.81, 12.51, 0.31], [11.14, 6.4, 9.9], [3.03, 2.05, 1.84], [6.47, 5.24, 5.51], [8.0, 1.12, 1.92], [3.74, 4.12, 10.66], [10.74, 6.36, 4.49], [6.06, 4.28, 0.09], [7.33, 5.36, 9.12], [2.56, 11.3, 4.4], [5.29, 6.28, 8.4], [8.39, 13.86, 6.27], [12.52, 0.6, 7.43], [3.99, 3.33, 6.65], [2.92, 13.04, 9.57], [5.05, 12.89, 2.35], [11.24, 11.99, 4.66], [9.98, 6.54, 6.72], [10.98, 1.45, 13.03], [0.09, 11.21, 8.42], [8.12, 8.59, 5.83], [9.78, 13.72, 10.2], [0.83, 9.78, 4.89], [2.56, 6.35, 13.61], [10.66, 2.94, 4.98], [0.89, 4.28, 5.52], [1.67, 7.6, 4.4], [7.4, 7.46, 2.22], [9.67, 8.53, 11.4], [5.48, 13.67, 0.27], [4.81, 0.38, 10.03], [0.17, 0.44, 3.72], [3.56, 2.83, 12.68], [5.52, 8.64, 8.58], [1.04, 0.48, 9.71], [12.22, 9.39, 13.69], [13.72, 7.56, 7.56], [3.58, 12.81, 12.92], [10.33, 3.2, 9.64], [12.26, 4.4, 8.94], [7.38, 1.92, 11.12], [1.28, 9.46, 11.61], [4.35, 9.47, 1.11], [11.33, 5.11, 13.46], [13.88, 3.82, 11.97], [7.22, 11.54, 10.54], [10.76, 10.51, 8.09], [4.06, 0.81, 3.55], [10.62, 12.07, 2.34], [7.76, 10.45, 0.32], [2.79, 12.36, 6.84], [0.39, 0.45, 0.19], [8.46, 9.76, 7.83], [12.47, 11.23, 12.17], [3.93, 5.7, 2.87], [10.94, 3.25, 2.66], [11.05, 8.61, 3.78], [7.13, 10.55, 4.63], [7.29, 3.77, 3.85]]}}, "density": {"method": "The volume that VASP's r²SCAN+rVV10 gave after the learned potential's quench.", "known_error": "It was about 4% under the measured density in 32 chalcogenide glasses and films.", "g_per_cm3": 5.23}, "thermal_conductivity": {"method": "Calculated by the harmonic theory of Allen and Feldman, in r²SCAN+rVV10 without spin, by our plane-wave PAW DFT code. That relaxed the cell's atoms again at its volume, to 0.003 eV/Å, and found its force constants by perturbation theory, at 420 eV and Γ. They were interpolated to 4×4×4 wavevectors. The long-ranged forces of the Born charges are left out in this cell, where the filled and empty levels at that k-point, which may be a defect's, lie within 0.5 eV, and the levels there are smeared by 0.05 eV. A mode's diffusivity sums its couplings to the others by the heat flux, and we gave that sum's delta function a Gaussian's standard deviation of 0.36 meV, which is four spacings of the lower half of the modes. The modes have Bose–Einstein statistics, and the structure is frozen at every temperature. Anharmonicity, the long free paths of sound waves, any electrons' heat and a film's interfaces are left out.", "known_error": "It usually reads low, and it failed its check on changes. For about 35 chalcogenide glasses and films at room temperature, it gave a median of about 0.75 of the measured value, and 0.6 to 1.15 for eight in ten. Most bulk selenides read about 0.7, as did Ge₂Sb₂Te₅, the best-measured film, while one laboratory's films and two Te-rich glasses mostly read high. It followed the changes among bulk Ge–Ga–Se glasses, but among like tellurides it did worse than assuming none. Other temperatures are unchecked, and many such glasses soften or crystallise below 600 K.", "cautions": ["Some of these results are doubtful; see the notes after them."], "at_300_k_w_per_m_k": 0.168, "along_x_y_and_z_at_300_k_w_per_m_k": [0.174, 0.167, 0.162], "by_temperature_w_per_m_k": {"100 K": 0.154, "150 K": 0.162, "200 K": 0.165, "250 K": 0.167, "300 K": 0.168, "400 K": 0.169, "500 K": 0.169, "600 K": 0.169}, "notes_on_the_results": {"cautions": ["In this cell, some interpolated modes away from Γ are imaginary, and are left out."]}}, "run_times": ["r²SCAN+rVV10 relaxation, perturbation theory and Allen–Feldman sums in our DFT code (100 atoms): 3,064 s on 16 vCPUs (AMD EPYC)."]}